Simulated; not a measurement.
{"material": "ZrO2 with Y on 6.25% of the cation sites and W on 3.12% of the cation sites, stress-free", "wanted": "its permittivity, stiffness and piezoelectric constants", "series": ["Fluorite oxides with 2 Y on cation sites and 1 W on cation sites, in a cell of 32 formula units, stress-free: the host changes", "ZrO2 with 2 X on cation sites and 1 W on cation sites, in a cell of 32 formula units, stress-free: the element X changes", "ZrO2 with 2n Y on cation sites and n W on cation sites, in a cell of 32 formula units, stress-free: the number n changes"], "method": "Plane-wave PAW DFT in our DFT code, at 0 K, in a neutral periodic cell of 32 formula units, Zr29Y2WO64, with a smooth cutoff centred at 570 eV (510 in HSE06). Structures were searched with the learned potential PET-MAD, and relaxed on the forces of r²SCAN+rVV10. The cations are in one fixed quasi-random arrangement. The search for the tetragonal phase leans against forms in which Hf and Zr lose their eighth bond, so such a form can lie lower. The cell's edges are relaxed and its angles held, but for the monoclinic one. Values in r²SCAN, PBEsol, LDA and HSE06 are each relaxed again in that functional, on its own lattice. Gaps are between the last filled and the first empty level on four k-points that include Γ, after a search for lower electronic states. Optical permittivities and Born charges are by perturbation theory, on k-points that our DFT code refines. The ions' harmonic response, the stiffness and the Berry phases are by finite differences on the k-point (¼, ¼, ¼), and in HSE06 on those four points.", "definitions": "Permittivities are relative and at fixed strain, stiffnesses are at fixed field, and piezoelectric constants are the proper ones. All are those of one domain, with no part from moving walls, hopping defects or a change of phase. Axes 1, 2 and 3 are x, y and z, which lie along or near each cell's a, b and c. In the polar phase a is the long axis, and c points along the polarisation as counted from the fluorite structure. The tetragonal phase has a cell like the fluorite's, and its fourfold axis is that of its largest shift, which is usually a. d33f is along c, with the plane across it clamped. A mean is a third of the trace. The effective polar frequency is that at which one vibration with all the Born charges' strength would give the ions' part of the permittivity. The shifts are means along axis 3, for a field or a strain along it, and linearity is tested only there. Coordinations are Hoppe's effective ones.", "known_errors": ["Mean errors of r²SCAN+rVV10 against measurements at room temperature, with marks that were set beforehand: monoclinic and polar fluorites' static permittivity, 17% on 4 values (mark 25%); bulk yttria-stabilised zirconia's static permittivity, 21% on 4 values (mark 20%) and 44% on 1 change with doping, which misses; doped tetragonal and cubic films' static permittivity, 41% on 6 values (mark 25%), which misses; yttria-stabilised zirconia's optical permittivity, 9% on 1 value (mark 10%).", "For HfO2 and its alloys alone, the sizes were off by these amounts: static permittivity −31 to +145% (8 values).", "For ZrO2 and its alloys alone, the sizes were off by these amounts: static permittivity −11 to +27% (6 values); optical permittivity +9% (1 value).", "Laboratories differ by up to about half on these permittivities. Stiffnesses, piezoelectric constants, strained films and uncompensated vacancies weren't checked against measurements.", "Against denser k-meshes, in one or two doped cells, the semilocal permittivities, stiffnesses and e33 moved by 0.2% at most, and the shears' e by under 2%, but the one k-point splits tetragonal HfO2's two equal principal values by up to 6%.", "In 16 polar cells VASP, along our DFT code's patterns of shifts, differed on average by 2.9% in the ions' part of ε33, 3.7% in e33 and 0.6% in C33.", "In 3 doped hafnias, the standard deviation between two or three quasi-random arrangements was 0 to 2% in the monoclinic phase's mean static permittivity, 1 to 5% in the polar one's, 18 to 39% in the tetragonal one's and 7 to 43% in e33.", "In 5 doped zirconias, the standard deviation between two or three quasi-random arrangements was 0 to 1% in the monoclinic phase's mean static permittivity, 1 to 10% in the polar one's, 2 to 7% in the tetragonal one's and 3 to 32% in e33."], "phases": {"polar orthorhombic (Pca2₁)": {"mean_static_permittivity": {"r²SCAN+rVV10": 25.8, "r²SCAN": 26.9, "PBEsol": 27.1, "LDA": 25.1, "HSE06": 25.9}, "static_permittivity_11_22_33": {"r²SCAN+rVV10": [21.8, 27.9, 27.6], "r²SCAN": [22.3, 29.4, 28.9], "PBEsol": [23.1, 29.9, 28.2], "LDA": [21.6, 27.5, 26.1], "HSE06": [21.4, 28.2, 28.0]}, "mean_optical_permittivity": {"r²SCAN+rVV10": 5.06, "r²SCAN": 5.03, "PBEsol": 5.53, "LDA": 5.51, "HSE06": 4.68}, "e33_C_per_m2": {"r²SCAN+rVV10": -1.75, "r²SCAN": -1.66, "PBEsol": -1.62, "LDA": -1.81, "HSE06": -1.59}, "e31_C_per_m2": {"r²SCAN+rVV10": -1.9, "r²SCAN": -2.34, "PBEsol": -1.75, "LDA": -1.31, "HSE06": -2.49}, "e32_C_per_m2": {"r²SCAN+rVV10": -1.95, "r²SCAN": -2.03, "PBEsol": -1.81, "LDA": -1.7, "HSE06": -1.97}, "e15_C_per_m2": {"r²SCAN+rVV10": -0.26, "r²SCAN": -0.34, "PBEsol": -0.26, "LDA": -0.17, "HSE06": -0.38}, "e24_C_per_m2": {"r²SCAN+rVV10": 0.73, "r²SCAN": 0.71, "PBEsol": 0.78, "LDA": 0.79, "HSE06": 0.61}, "d33_pm_per_V": {"r²SCAN+rVV10": -2.9, "r²SCAN": -2.2, "PBEsol": -2.7, "LDA": -3.6, "HSE06": -1.9}, "d31_pm_per_V": {"r²SCAN+rVV10": -3.3, "r²SCAN": -5.7, "PBEsol": -3.1, "LDA": -1.1, "HSE06": -6.7}, "d32_pm_per_V": {"r²SCAN+rVV10": -3.1, "r²SCAN": -3.0, "PBEsol": -3.0, "LDA": -2.8, "HSE06": -2.6}, "d15_pm_per_V": {"r²SCAN+rVV10": -3.1, "r²SCAN": -4.5, "PBEsol": -3.2, "LDA": -1.9, "HSE06": -5.1}, "d24_pm_per_V": {"r²SCAN+rVV10": 8.7, "r²SCAN": 8.6, "PBEsol": 9.8, "LDA": 9.4, "HSE06": 7.0}, "d33f_pm_per_V": {"r²SCAN+rVV10": -4.85, "r²SCAN": -4.57, "PBEsol": -4.61, "LDA": -5.0, "HSE06": -4.23}, "C11_C22_C33_GPa": {"r²SCAN+rVV10": [353, 373, 362], "r²SCAN": [320, 369, 366], "PBEsol": [344, 362, 352], "LDA": [386, 382, 363], "HSE06": [311, 382, 380]}, "C23_C13_C12_GPa": {"r²SCAN+rVV10": [121, 104, 137], "r²SCAN": [119, 92, 120], "PBEsol": [122, 107, 137], "LDA": [130, 125, 160], "HSE06": [122, 87, 115]}, "C44_C55_C66_GPa": {"r²SCAN+rVV10": [85, 84, 120], "r²SCAN": [83, 77, 114], "PBEsol": [79, 80, 115], "LDA": [85, 89, 125], "HSE06": [86, 74, 114]}, "Hill_bulk_and_shear_moduli_GPa": {"r²SCAN+rVV10": [201, 105], "r²SCAN": [190, 101], "PBEsol": [198, 99], "LDA": [217, 106], "HSE06": [189, 102]}, "gap_eV": {"r²SCAN+rVV10": 2.96, "r²SCAN": 2.99, "PBEsol": 2.59, "LDA": 2.56, "HSE06": 4.17}, "lattice_constants_A": {"r²SCAN+rVV10": [5.28, 5.073, 5.095], "r²SCAN": [5.297, 5.085, 5.11], "PBEsol": [5.266, 5.063, 5.084], "LDA": [5.221, 5.028, 5.043], "HSE06": [5.281, 5.071, 5.096]}, "what_explains_them_in_r²SCAN+rVV10": {"volume_per_cation_site_A3": 34.12, "density_g_per_cm3": 6.13, "by_element": {"Y": {"coordination": 6.7, "bond_A": 2.263, "bader_charge_e": 2.25, "mean_born_charge_e": 4.05, "shift_against_O_pm_per_MV_per_cm": 0.99, "shift_against_O_pm_per_percent_of_strain": -1.74}, "Zr": {"coordination": 6.7, "bond_A": 2.146, "bader_charge_e": 2.69, "mean_born_charge_e": 5.38, "shift_against_O_pm_per_MV_per_cm": 0.93, "shift_against_O_pm_per_percent_of_strain": -1.22}, "W": {"coordination": 6.1, "bond_A": 1.965, "bader_charge_e": 3.14, "mean_born_charge_e": 6.74, "shift_against_O_pm_per_MV_per_cm": 0.88, "shift_against_O_pm_per_percent_of_strain": -1.39}, "O": {"coordination": 3.3, "bond_A": 2.139, "bader_charge_e": -1.34, "mean_born_charge_e": -2.67}}, "largest_shear_stress_that_the_held_shape_leaves_GPa": 0.5, "anions'_mean_polar_shift_A": 0.284, "effective_polar_frequency_per_cm": 299, "ions'_part_of_the_permittivity_33": {"linear": 22.6, "between fields of ±1 MV/cm": 22.6}, "with_the_ions_clamped": {"e33_C_per_m2": 0.65, "C33_GPa": 420}, "ions'_part_of_e33_C_per_m2": {"linear": -2.4, "between strains of ±0.5%": -2.41}}}, "tetragonal (P4₂/nmc)": {"mean_static_permittivity": {"r²SCAN+rVV10": 38.9, "r²SCAN": 45.4, "PBEsol": 42.9, "LDA": 37.8, "HSE06": 40.3}, "static_permittivity's_principal_values": {"r²SCAN+rVV10": [22.1, 43.6, 51.1], "r²SCAN": [22.1, 49.9, 64.2], "PBEsol": [22.8, 52.1, 53.9], "LDA": [24.2, 41.8, 47.5], "HSE06": [21.9, 45.1, 53.8]}, "mean_optical_permittivity": {"r²SCAN+rVV10": 5.07, "r²SCAN": 5.04, "PBEsol": 5.55, "LDA": 5.56, "HSE06": 4.7}, "Hill_bulk_and_shear_moduli_GPa": {"r²SCAN+rVV10": [185, 66]}, "gap_eV": {"r²SCAN+rVV10": 3.37, "r²SCAN": 3.4, "PBEsol": 3.0, "LDA": 2.95, "HSE06": 4.56}, "lattice_constants_A": {"r²SCAN+rVV10": [5.191, 5.114, 5.095], "r²SCAN": [5.222, 5.122, 5.107], "PBEsol": [5.088, 5.179, 5.088], "LDA": [5.051, 5.11, 5.051], "HSE06": [5.196, 5.107, 5.09]}, "share_of_Hf_and_Zr_with_eight_bonds_of_those_that_vacancies_allow": {"r²SCAN+rVV10": 1.0, "r²SCAN": 0.93, "PBEsol": 1.0, "LDA": 1.0, "HSE06": 0.93}, "what_explains_them_in_r²SCAN+rVV10": {"volume_per_cation_site_A3": 33.82, "density_g_per_cm3": 6.186, "by_element": {"Y": {"coordination": 7.8, "bond_A": 2.31, "bader_charge_e": 2.26, "mean_born_charge_e": 4.02, "shift_against_O_pm_per_MV_per_cm": 1.86}, "Zr": {"coordination": 6.7, "bond_A": 2.156, "bader_charge_e": 2.7, "mean_born_charge_e": 5.45, "shift_against_O_pm_per_MV_per_cm": 1.77}, "W": {"coordination": 4.2, "bond_A": 1.831, "bader_charge_e": 3.08, "mean_born_charge_e": 6.17, "shift_against_O_pm_per_MV_per_cm": 1.46}, "O": {"coordination": 3.3, "bond_A": 2.143, "bader_charge_e": -1.34, "mean_born_charge_e": -2.69}}, "largest_shear_stress_that_the_held_shape_leaves_GPa": 0.2, "anions'_mean_tetragonal_shift_along_a_b_c_A": [0.23, 0.1, 0.01], "effective_polar_frequency_per_cm": 234, "ions'_part_of_the_permittivity_33": {"linear": 44.5, "between fields of ±1 MV/cm": 44.7}}}, "monoclinic (P2₁/c)": {"mean_static_permittivity": {"r²SCAN+rVV10": 20.3, "r²SCAN": 20.7, "PBEsol": 21.2, "LDA": 19.9, "HSE06": 19.9}, "static_permittivity's_principal_values": {"r²SCAN+rVV10": [16.3, 21.4, 23.2], "r²SCAN": [16.7, 21.7, 23.6], "PBEsol": [17.1, 22.1, 24.3], "LDA": [16.1, 20.8, 22.9], "HSE06": [16.4, 20.6, 22.6]}, "mean_optical_permittivity": {"r²SCAN+rVV10": 4.91, "r²SCAN": 4.86, "PBEsol": 5.32, "LDA": 5.33, "HSE06": 4.51}, "Hill_bulk_and_shear_moduli_GPa": {"r²SCAN+rVV10": [159, 90]}, "gap_eV": {"r²SCAN+rVV10": 2.92, "r²SCAN": 2.9, "PBEsol": 2.51, "LDA": 2.52, "HSE06": 4.03}, "lattice_constants_A": {"r²SCAN+rVV10": [5.294, 5.137, 5.242], "r²SCAN": [5.342, 5.164, 5.233], "PBEsol": [5.303, 5.139, 5.22], "LDA": [5.244, 5.095, 5.191], "HSE06": [5.338, 5.162, 5.203]}, "what_explains_them_in_r²SCAN+rVV10": {"angles_deg": [90.0, 90.0, 99.0], "volume_per_cation_site_A3": 35.19, "density_g_per_cm3": 5.943, "by_element": {"Y": {"coordination": 6.7, "bond_A": 2.254, "bader_charge_e": 2.24, "mean_born_charge_e": 3.99, "shift_against_O_pm_per_MV_per_cm": 0.49}, "Zr": {"coordination": 6.7, "bond_A": 2.142, "bader_charge_e": 2.68, "mean_born_charge_e": 5.31, "shift_against_O_pm_per_MV_per_cm": 0.59}, "W": {"coordination": 6.2, "bond_A": 1.966, "bader_charge_e": 3.13, "mean_born_charge_e": 6.73, "shift_against_O_pm_per_MV_per_cm": 0.58}, "O": {"coordination": 3.4, "bond_A": 2.139, "bader_charge_e": -1.33, "mean_born_charge_e": -2.64}}, "largest_shear_stress_that_the_held_shape_leaves_GPa": 0.6, "effective_polar_frequency_per_cm": 341, "ions'_part_of_the_permittivity_33": {"linear": 16.3, "between fields of ±1 MV/cm": 16.4}}}}, "changes": {"from": "ZrO2, stress-free", "the polar phase's mean static permittivity": {"r²SCAN+rVV10": 0.8, "r²SCAN": 1.1, "PBEsol": 0.7, "LDA": 0.6, "HSE06": 1.1, "methods_agree_on_the_sign": "yes"}, "the polar phase's e33, in C/m²": {"r²SCAN+rVV10": -0.09, "r²SCAN": -0.18, "PBEsol": -0.06, "LDA": -0.03, "HSE06": -0.18, "methods_agree_on_the_sign": "yes"}, "the polar phase's d33 with its plane clamped, in pm/V": {"r²SCAN+rVV10": -0.42, "r²SCAN": -0.67, "PBEsol": -0.32, "LDA": -0.24, "HSE06": -0.67, "methods_agree_on_the_sign": "yes"}, "the tetragonal phase's mean static permittivity": {"r²SCAN+rVV10": -9.8, "r²SCAN": -11.4, "PBEsol": -8.6, "LDA": -2.4, "HSE06": -12.0, "methods_agree_on_the_sign": "yes"}, "the monoclinic phase's mean static permittivity": {"r²SCAN+rVV10": 0.5, "r²SCAN": 0.6, "PBEsol": 0.6, "LDA": 0.4, "HSE06": 0.7, "methods_agree_on_the_sign": "yes"}}, "r²SCAN+rVV10_structure_of_the_polar_phase": {"cell_A": [[10.561, 0.0, 0.0], [0.0, 10.147, 0.0], [0.0, 0.0, 10.191]], "fractional_positions": {"Y": "0.9876 0.9922 0.0000; 0.4874 0.4957 0.4977", "Zr": "0.9838 0.9913 0.4998; 0.0157 0.7579 0.7483; 0.0139 0.7587 0.2517; 0.9854 0.4921 0.0008; 0.9867 0.4906 0.4998; 0.0184 0.2554 0.7465; 0.0175 0.2582 0.2499; 0.7656 0.9903 0.7512; 0.7655 0.9911 0.2517; 0.7373 0.7608 0.0069; 0.7322 0.7616 0.5018; 0.7648 0.4901 0.2497; 0.7305 0.2549 0.0021; 0.7372 0.2561 0.4966; 0.4841 0.9903 0.9989; 0.4844 0.9957 0.4994; 0.5100 0.7606 0.7455; 0.5148 0.7601 0.2493; 0.4835 0.4929 0.0011; 0.5135 0.2574 0.7512; 0.5143 0.2593 0.2509; 0.2639 0.9902 0.7499; 0.2649 0.9913 0.2494; 0.2337 0.7574 0.9985; 0.2330 0.7585 0.4984; 0.2664 0.4897 0.7502; 0.2656 0.4920 0.2496; 0.2336 0.2593 0.0028; 0.2375 0.2597 0.4998", "W": "0.7674 0.4887 0.7506", "O": "0.8632 0.8459 0.8702; 0.8819 0.8554 0.6240; 0.8661 0.8574 0.3767; 0.8761 0.8485 0.1298; 0.9273 0.5790 0.8079; 0.8092 0.5846 0.5859; 0.9288 0.5920 0.3254; 0.8164 0.5886 0.0680; 0.8528 0.3640 0.8671; 0.8852 0.3598 0.6274; 0.8677 0.3564 0.3748; 0.8843 0.3564 0.1213; 0.9273 0.0951 0.8114; 0.8155 0.0898 0.5681; 0.9330 0.0913 0.3210; 0.8105 0.0938 0.0762; 0.6166 0.8815 0.8743; 0.6333 0.9034 0.6246; 0.6162 0.8924 0.3761; 0.6322 0.8967 0.1248; 0.6903 0.6362 0.8126; 0.5692 0.6748 0.5738; 0.6811 0.6563 0.3244; 0.5694 0.6602 0.0675; 0.6195 0.3996 0.8696; 0.6506 0.3960 0.6348; 0.6227 0.3885 0.3711; 0.6322 0.3936 0.1226; 0.6786 0.1554 0.8243; 0.5647 0.1682 0.5681; 0.6810 0.1561 0.3218; 0.5621 0.1616 0.0680; 0.3647 0.8560 0.8737; 0.3834 0.8596 0.6245; 0.3652 0.8568 0.3747; 0.3858 0.8554 0.1228; 0.4350 0.5923 0.8200; 0.3106 0.5973 0.5779; 0.4290 0.5940 0.3071; 0.3153 0.5888 0.0648; 0.3680 0.3567 0.8763; 0.3811 0.3515 0.6287; 0.3641 0.3538 0.3709; 0.3827 0.3560 0.1243; 0.4334 0.0886 0.8179; 0.3155 0.0894 0.5682; 0.4342 0.0895 0.3188; 0.3164 0.0882 0.0681; 0.1208 0.8871 0.8682; 0.1318 0.8925 0.6231; 0.1140 0.8948 0.3741; 0.1389 0.8857 0.1283; 0.1754 0.6512 0.8228; 0.0601 0.6613 0.5676; 0.1796 0.6579 0.3218; 0.0621 0.6599 0.0686; 0.1119 0.3890 0.8752; 0.1348 0.3950 0.6241; 0.1161 0.3941 0.3755; 0.1331 0.4013 0.1245; 0.1823 0.1568 0.8223; 0.0670 0.1607 0.5694; 0.1840 0.1588 0.3210; 0.0722 0.1693 0.0768"}}, "run_times": ["one phase's search with PET-MAD, and its r²SCAN+rVV10 relaxations in our DFT code, 6 runs (96 atoms): 143 to 658 s each on 8 vCPUs (AMD EPYC, Intel Xeon).", "r²SCAN+rVV10 relaxations and responses to fields and strains, for 3 phases, in our DFT code (96 atoms): 3,128 s on 16 vCPUs (AMD EPYC).", "the phases relaxed again in r²SCAN, in our DFT code, with steps from PET-MAD (96 atoms): 271 s on 8 vCPUs (AMD EPYC).", "r²SCAN relaxations and responses to fields and strains, for 3 phases, in our DFT code (96 atoms): 1,468 s on 16 vCPUs (AMD EPYC).", "the phases relaxed again in PBEsol, in our DFT code, with steps from PET-MAD (96 atoms): 647 s on 8 vCPUs (Intel Xeon).", "PBEsol relaxations and responses to fields and strains, for 3 phases, in our DFT code (96 atoms): 5,990 s on 16 vCPUs (Intel Xeon).", "the phases relaxed again in LDA, in our DFT code, with steps from PET-MAD (96 atoms): 782 s on 8 vCPUs (Intel Xeon).", "LDA relaxations and responses to fields and strains, for 3 phases, in our DFT code (96 atoms): 1,194 s on 16 vCPUs (Intel Xeon).", "HSE06 relaxations and responses to fields and strains, for 3 phases, in our DFT code (96 atoms): 354 s on one H100."]}